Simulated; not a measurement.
{"formula": "TlCl", "space_group": "Pm-3m", "property": "the band gap in the modified Becke–Johnson potential, a semilocal stand-in for a hybrid", "method": {"name": "the mBJ potential, starting from the crystal as relaxed in r²SCAN+rVV10", "program": "VASP 6.6.1", "run_in": "mBJ", "in_general": "Tran and Blaha's potential (2009) is made for gaps. It is self-consistent on the ground state's structure and magnetic order, without spin–orbit coupling. In our tests against measured gaps, it erred by 0.2 eV without bias for 29 common s–p semiconductors, where r²SCAN was 0.55 too low. mBJ averaged 0.7 too low for wide-gap insulators, 0.4 for empty d shells and 1.3 for copper(I). Open d shells can be far off. VASP gives the potential and its levels, and our own scripts find the band edges.", "caveats": ["The authors of mBJ fitted its two parameters to the measured band gaps of 23 solids, and this crystal may have been among them."]}, "values": {"band_gap_in_mBJ_in_eV": 3.03, "excess_of_the_least_direct_gap_over_the_band_gap_in_mBJ_in_eV": 0}, "structure": {"cell": {"a": 3.794}, "sites": [["Tl", "1a", 0, 0, 0], ["Cl", "1b", 0.5, 0.5, 0.5]], "relaxed_in": "r²SCAN+rVV10", "starting_structure": "a measured one from the Crystallography Open Database"}, "notes_on_the_results": {"notes": ["Band gap in mBJ, by VASP, on the structure that r²SCAN+rVV10 gave: 3.03 eV, direct, at X.", "The potential's strength c, which follows from the cell's mean of |∇ρ|/ρ, is 1.30. Becke and Johnson's own potential has c = 1.", "Band gap in r²SCAN+rVV10 itself, by our DFT code in the ground state: 2.36 eV, direct, at X."]}, "run_times": {"this_calculation": ["VASP, mBJ ground state and band-edge search (2 atoms, 256 k-points): 44 s on 16 vCPUs (AMD EPYC)."]}}